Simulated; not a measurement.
{"formula": "Y3O2F5", "space_group": "Pnma", "property": "refractive index and optical absorption", "method": {"name": "r²SCAN by independent particles, moved to HSE06's gap, without excitons, local fields, phonons or spin–orbit coupling", "program": "dft", "known_error": "In our tests on 54 crystals with direct gaps over 1.2 eV, it missed the refractive index measured below the gap by 3% on average, while Abbe numbers were about a quarter too high, and absorption near the edge was often only half the measured."}, "notes": ["The onsets share the error of HSE06's gap. In our tests on 19 crystals other than halides to which it gave over 6 eV, HSE06 missed the measured gap, mostly an edge of absorption, by 0.65 eV on average, and was usually too narrow.", "The remaining notes are on the crystal's structure and ground state.", "The gap of a halide in r²SCAN is typically 25 to 35% too narrow, by our tests."], "structure": {"cell": {"a": 5.633, "b": 17.103, "c": 5.382}, "sites": [["Y", "4c", 0.2382, 0.25, 0.041], ["Y", "8d", 0.1759, 0.0973, 0.4626], ["O", "8d", 0.0365, 0.6682, 0.7962], ["F", "4c", 0.1156, 0.25, 0.6363], ["F", "8d", 0.112, 0.5132, 0.7168], ["F", "8d", 0.1638, 0.6264, 0.3278]], "relaxed_in": "r²SCAN", "starting_structure": "a guess, made by putting other elements into another crystal's structure, and relaxing or resizing it with learned potentials"}, "values": {"refractive_index_at_long_wavelengths": 1.68, "electronic_permittivity": 2.84, "refractive_index_at_589_nm": 1.7, "refractive_index_at_589_nm_by_polarisation": {"along a": 1.72, "along b": 1.69, "along c": 1.69}, "birefringence_at_long_wavelengths": 0.029, "birefringence_at_589_nm": 0.03, "abbe_number": 68, "onset_of_direct_absorption_at_1_per_μm_eV": 7.75, "onset_above_band_gap_eV": 0.21, "onset_of_direct_absorption_at_10_per_μm_eV": 8.02, "direct_absorption_at_589_nm_per_μm": 0, "efficiency_of_an_ideal_solar_cell_0.5_μm_thick_by_direct_absorption_percent": 0.0}, "ground_state": {"method": "r²SCAN", "program": "dft", "energy_above_hull_meV_per_atom": 0, "magnetic_order": "none"}, "notes_on_the_results": {"notes": ["Every transition is moved up by 1.05 eV, which makes the least direct gap 7.54 eV, as in HSE06. That is also its band gap.", "The transition across r²SCAN's least direct gap, at Γ, is weak: its Kane energy 2|p|²/m is 0.15 eV, as a mean over polarisations (0.45 along a, 0.00 along b and 0.00 along c). That is summed over the 2 transitions within about 0.03 eV of the lowest. The first transition at that point whose mean Kane energy is 1 eV or more lies 0.59 eV higher.", "Some polarisation reaches 1 per μm at 7.73 eV, and at 7.94 eV all of them do, a spread of 0.21 eV. By axis, it is first reached at 7.74 eV along a, 7.94 eV along b and 7.73 eV along c.", "Up to 15 eV, the mean ε₂, smoothed by 0.1 eV, has peaks of 2.9 at 9.1 eV and 4.9 at 11.3 eV."]}, "run_times": {"this_property": ["HSE06 single point with band energies (40 atoms, 12 k-points, bands at 7 k-points): 49 s on 16 vCPUs (AMD EPYC).", "r²SCAN single point with independent-particle optics, 2 runs (40 atoms, 32 k-points): 57 s (1 k-point for the optics, 139 empty bands) and 19 min (181 empty bands, k·p interpolation between the k-points) on 4 vCPUs (AMD EPYC).", "Together these used 94 vCPU-minutes."]}}